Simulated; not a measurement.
{"formula": "NiPtSb", "space_group": "P2_1/m", "property": "plasma frequency and Fermi velocity", "method": {"name": "r²SCAN", "program": "The DFT code and BoltzTraP2 26.3.1", "known_error": "In our tests on 28 metals, its plasma frequencies missed the measured ones by 13% in the median and were mostly too high, most of all in the magnets Fe and FeSn, at 1.7 and 2.6 times the measured."}, "notes": ["BoltzTraP2 interpolated the bands from 585 irreducible k-points. The sums over the Fermi surface are at 300 K, without spin–orbit coupling. The plasma frequency is Drude's, unscreened. All electrons are taken to have one mean free path λ, which isn't calculated. Correlations that make electrons heavier are left out."], "values": {"plasma_frequency_eV": 5.39, "rms_fermi_velocity_1e5_m_per_s": 7.29, "resistivity_times_mean_free_path_1e-16_ohm_m2": 13.0, "lowest_plasma_frequency_eV": 4.61, "highest_plasma_frequency_eV": 6.24, "resistivity_times_mean_free_path_along_best_axis_1e-16_ohm_m2": 9.86, "resistivity_times_mean_free_path_along_worst_axis_1e-16_ohm_m2": 16.6}, "structure": {"cell": {"a": 4.138, "b": 3.829, "c": 6.157, "beta": 102.24}, "sites": [["Ni", "2e", 0.2452, 0.25, 0.4926], ["Pt", "2e", 0.815, 0.25, 0.8407], ["Sb", "2e", 0.678, 0.25, 0.2376]], "relaxed_in": "r²SCAN", "starting_structure": "a calculated one from the Alexandria database"}, "ground_state": {"method": "r²SCAN", "program": "dft", "energy_above_hull_meV_per_atom": 83, "magnetic_order": "none"}, "notes_on_the_results": {"notes": ["The plasma frequency is 6.24 eV at 21° from [10−1], 5.20 along b and 4.61 at 2° from [101], with a root mean square of 5.39. On their own k-mesh, these sums have 0.33 states per eV and atom at the Fermi level.", "The resistivity times λ is 9.86 × 10⁻¹⁶ Ω m² at 19° from [10−1], 14.4 along b and 16.6 at 3° from [101], with a harmonic mean of 13.0."]}, "run_times": {"this_property": ["r²SCAN single point with band energies (6 atoms, 450 k-points, bands at 220 k-points): 24 s on 4 vCPUs (AMD EPYC).", "r²SCAN single point with band energies, 2 runs (6 atoms, 450 k-points): 12 s (bands at 585 k-points) and 12 s (bands at 320 k-points) on 16 vCPUs (AMD EPYC).", "BoltzTraP2, band interpolation and Boltzmann transport, 2 runs (6 atoms): 9 s (4 bands, 220 irreducible k-points) and 10 s (5 bands, 585 irreducible k-points) on 4 vCPUs (Intel Xeon).", "Together these used 9.3 vCPU-minutes."]}}